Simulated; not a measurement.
{"formula": "BaSnF6", "space_group": "Cmme", "property": "band gap", "method": {"name": "HSE06, without phonons or spin–orbit coupling, but for the values that name the coupling", "program": "dft"}, "notes": ["The change that spin–orbit coupling makes to the gap is from HSE06 made self-consistent with it.", "Coordinates of k are in the reciprocal axes of the conventional cell."], "caution": "The crystal's structure or ground state is in some doubt; see the notes after the results.", "values": {"band_gap_eV": 6.89, "gap_type": "indirect", "valence_top_at": "zone-boundary point k = (0, 1, 0.5)", "conduction_bottom_at": "Γ", "least_direct_gap_eV": 6.95, "least_direct_gap_at": "Γ", "band_gap_with_spin_orbit_eV": 6.89, "least_direct_gap_with_spin_orbit_eV": 6.93}, "structure": {"cell": {"a": 7.617, "b": 11.361, "c": 5.436}, "sites": [["Ba", "4g", 0, 0.25, 0.4387], ["Sn", "4a", 0.25, 0, 0], ["F", "8m", 0, 0.0663, 0.1589], ["F", "16o", 0.195, 0.1252, 0.7551]], "relaxed_in": "r²SCAN", "starting_structure": "a calculated one from the Open Quantum Materials Database"}, "ground_state": {"method": "r²SCAN", "program": "dft", "energy_above_hull_meV_per_atom": 75, "band_gap_eV": 5.54, "band_gap_with_spin_orbit_eV": 5.53, "magnetic_order": "none"}, "notes_on_the_results": {"notes": ["The remaining notes are on the crystal's structure and ground state.", "The crystal lies 75 meV per atom above another structure of this formula, one from the Materials Project in space group R-3."], "on_the_method": {"known_error": "In our tests on 19 halides to which it gave over 6 eV, HSE06 was 2 eV narrower than the measured gap on average."}}, "run_times": {"this_property": ["HSE06 single point with band energies, 2 runs (16 atoms): 11 s (3×3×3 k-mesh, bands at 1 k-point) and 14 s (36 k-points, bands at 5 k-points) on 16 vCPUs (AMD EPYC).", "HSE06+SOC single point with band energies (16 atoms, 3×3×3 k-mesh, bands at 1 k-point): 1.8 min on 16 vCPUs (Intel Xeon).", "Together these used 35 vCPU-minutes."]}}